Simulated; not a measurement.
{"material": "amorphous SiO₂/largely crystalline HfO₂ with an oxide layer of 50% B and 50% Sr", "family": "dipole layers between amorphous silica and largely crystalline hafnia", "design": {"dopant": "B", "codopant": "Sr", "share": 50}, "added_cations_1e14_per_cm2": {"B": 3.63, "Sr": 3.63}, "method": "Learned potentials made this structure. NEP89 quenched the two films, and PET-MAD relaxed them, and then, with every mass set to 25 u, melted the middle of the stack at 5000 K, held it at 3200 K for 4.5 ps, cooled it to 1400 K in 9 ps and then to 100 K, and relaxed it. r²SCAN at 500 eV (PAW, Γ point, dipole correction) then relaxed it for up to 12 steps, towards 0.12 eV/Å. Atoms tagged 0 stayed where the potentials put them, and those tagged 2 moved as one body. The undoped stacks' and crystalline oxides' values were calculated beforehand in the DFT code, with the same PAW files. A threshold shift is the vacuum step of a blank, which is the same stack with a layer of HfO₂, less this stack's.", "check_against_measurements": "This method missed its check: for six elements, differences between mean shifts were 0.32 V off, where 0.25 was allowed and predicting no change gives 0.44. That supports a large change's direction, and not its size. The other quantities are unchecked. No measured shift was compared for B. Measured with Sr alone, in other stacks: the most negative of five caps of unknown dose (Kirsch et al., Applied Physics Letters, 2008), whose shifts were 0.25 to 0.6 V in size (Sivasubramani et al., VLSI Symposium 2007).", "limits": "There is no silicon channel, gate metal or fixed charge, and the layer was put at the interface by hand. The potentials have no explicit long-range electrostatics. PET-MAD's energies favour large dipoles more than r²SCAN's do, so it probably exaggerates differences between layers. The slab's free faces can set its gap. The melt's height is fixed by an assumed volume for each oxide, which the added thickness mostly repeats.", "note": "This is one small glass. Its step scatters from glass to glass by 0.6 to 1.2 V, depending on the layer, so only the mean of many is a prediction. A state's shares are as the DFT code divides it among the atoms, and another division would give other shares.", "zero_of_the_shifts": "The blank only adds HfO₂ to HfO₂, which should shift nothing, yet its vacuum step lies 0.26 ± 0.05 V from that of the stack with no layer, for an unknown cause. So the zero of these shifts is unsure by about that much, and those from the blank were mostly more negative than the measured ones.", "threshold_shift_of_all_cells_V": {"mean": -0.779, "standard_error": 0.09, "cells": 127, "mean_from_the_stack_with_no_layer": -0.516}, "r2SCAN": {"vacuum_step_hafnia_less_silica_eV": -1.479, "slab_gap_eV": 4.023, "highest_filled_state_shares": {"O": 0.93, "Si": 0.01, "Hf": 0.02, "B": 0.02, "Sr": 0.02}, "lowest_empty_state_shares": {"O": 0.4, "Si": 0.0, "Hf": 0.6, "B": 0.0, "Sr": 0.0}, "threshold_shift_V": -0.427, "largest_force_left_eV_per_angstrom": 0.435, "dopants": {"B": {"effective_coordination_number": 2.95, "oxygen_bond_angstrom": 1.374, "share_of_its_oxygens_on_Si": 0.42, "share_of_its_oxygens_on_Hf": 0.5}, "Sr": {"effective_coordination_number": 5.04, "oxygen_bond_angstrom": 2.507, "share_of_its_oxygens_on_Si": 0.56, "share_of_its_oxygens_on_Hf": 0.44}}, "Si_O_Si_bridges": 44, "oxygens_on_one_Si": 10, "O_O_bonds": 0}, "structure_from_the_learned_potentials": {"cell_angstrom": [10.5, 10.5, 29.0], "elements": "O O O O O Si O Si O O O O Si O Si O Si O Si O O O O Si O Si Si Si O Si O O O Si O Si Si O Si Si O O Si O O Si O Si O O O O O O O Si Si O O O O Si O O O O O O Si O O Si O Hf O O O O Hf Hf O O Hf O O Hf O O Hf O Hf O O O O O Hf O Hf O O O O O O O Hf O O O Hf Hf Hf O O Hf O Hf Hf O O O Hf Hf Hf O O O O O O Hf Hf Hf O O Hf O O O O O O Hf O B Sr O O O O O Sr Sr O B O B O O B Sr", "tags": "000101110101011001100000000101101110000000101101110011000101111110111101122221211211221121212222121122221221211221121212221111222112111211111212111111111111111111", "positions_angstrom": [[1.98, 3.914, 7.989], [7.871, 2.614, 8.107], [5.545, 5.747, 6.611], [5.183, 8.378, 10.558], [4.013, 0.08, 6.031], [2.251, 2.022, 11.429], [3.648, 5.387, 10.409], [0.808, 4.625, 11.751], [9.98, 6.447, 5.229], [7.175, 7.732, 18.12], [4.756, 4.007, 8.379], [8.99, 9.762, 11.94], [0.583, 4.335, 8.719], [7.314, 9.619, 9.768], [4.04, 8.952, 11.706], [0.914, 9.46, 8.969], [7.845, 2.907, 6.492], [1.198, 3.105, 11.993], [2.112, 10.394, 9.553], [8.814, 4.104, 5.971], [8.344, 1.584, 5.657], [6.611, 7.559, 8.288], [1.002, 4.284, 5.575], [5.262, 9.753, 6.647], [1.362, 9.98, 6.455], [8.335, 0.04, 6.179], [10.143, 5.045, 6.07], [6.482, 8.744, 16.605], [5.351, 8.254, 6.024], [5.679, 3.839, 12.351], [8.694, 10.191, 19.544], [2.798, 0.661, 8.283], [9.858, 4.854, 12.451], [8.106, 0.033, 10.857], [6.637, 0.815, 14.217], [9.176, 7.733, 5.868], [5.084, 4.227, 6.809], [10.095, 8.07, 7.164], [2.203, 3.553, 6.401], [0.196, 9.522, 7.52], [6.27, 3.27, 6.241], [4.989, 9.603, 8.234], [5.931, 0.906, 12.72], [9.394, 0.018, 7.434], [8.971, 1.098, 10.008], [4.326, 3.984, 9.921], [2.123, 1.965, 6.096], [3.523, 5.867, 11.971], [7.866, 8.613, 15.728], [5.722, 3.852, 10.74], [6.756, 10.362, 6.518], [8.835, 9.25, 5.25], [3.874, 7.375, 12.286], [2.888, 9.326, 13.06], [10.26, 2.956, 8.891], [2.582, 0.539, 6.683], [6.294, 7.138, 6.741], [3.005, 9.505, 10.526], [7.734, 7.048, 6.06], [4.524, 4.886, 12.846], [8.428, 3.659, 10.568], [8.324, 4.795, 11.729], [8.04, 6.28, 11.341], [1.921, 5.642, 12.379], [1.436, 1.06, 10.437], [10.331, 5.324, 7.672], [3.394, 2.775, 10.527], [0.728, 5.047, 10.167], [8.805, 2.572, 9.431], [5.537, 9.716, 15.547], [3.7, 4.014, 5.993], [6.011, 8.77, 9.263], [7.098, 1.064, 11.645], [1.788, 7.402, 22.243], [5.286, 0.719, 23.771], [0.038, 1.032, 21.944], [5.285, 3.526, 23.709], [1.777, 4.963, 19.972], [8.789, 2.152, 22.238], [5.264, 1.171, 18.337], [5.232, 2.379, 12.888], [1.786, 0.719, 23.766], [3.62, 3.873, 19.663], [1.648, 2.406, 19.943], [5.289, 8.779, 23.717], [5.289, 7.403, 22.247], [3.512, 10.46, 17.881], [1.492, 2.688, 16.85], [3.539, 10.068, 23.342], [8.771, 7.712, 20.088], [0.04, 10.07, 23.34], [8.877, 5.021, 19.637], [3.537, 1.033, 21.951], [8.788, 5.967, 23.768], [5.283, 5.965, 23.77], [7.042, 8.811, 21.766], [1.949, 1.209, 18.292], [0.038, 6.285, 21.949], [8.855, 1.204, 18.074], [5.241, 7.647, 19.946], [1.786, 5.966, 23.764], [3.537, 6.286, 21.948], [1.784, 3.526, 23.703], [7.037, 6.287, 21.955], [5.362, 2.418, 20.106], [3.531, 3.556, 21.753], [0.035, 4.815, 23.333], [5.257, 10.219, 19.834], [0.037, 8.806, 21.762], [0.603, 4.879, 17.637], [10.498, 3.839, 19.758], [3.534, 4.816, 23.335], [5.286, 2.152, 22.242], [8.844, 2.455, 20.111], [1.785, 7.675, 20.152], [7.039, 10.069, 23.347], [8.65, 1.307, 16.171], [1.786, 2.151, 22.235], [7.02, 9.061, 19.674], [1.791, 8.777, 23.712], [8.786, 3.528, 23.707], [0.033, 3.557, 21.75], [1.824, 6.408, 18.542], [5.311, 6.378, 18.31], [0.024, 9.114, 19.597], [1.515, 0.033, 14.503], [7.036, 3.56, 21.756], [7.038, 1.037, 21.957], [8.789, 8.778, 23.72], [8.812, 6.458, 16.211], [1.817, 10.193, 19.837], [7.036, 4.817, 23.339], [7.061, 3.774, 19.623], [3.491, 9.085, 19.592], [6.65, 10.019, 17.746], [8.792, 0.72, 23.768], [8.748, 6.482, 18.214], [6.952, 5.131, 17.948], [3.572, 5.313, 18.121], [5.359, 7.531, 16.586], [0.17, 0.164, 18.032], [3.546, 8.81, 21.761], [0.071, 7.567, 18.205], [8.789, 7.405, 22.248], [5.495, 1.51, 16.2], [2.316, 0.028, 13.417], [9.523, 10.394, 14.36], [5.352, 4.927, 19.895], [2.705, 1.178, 12.712], [7.209, 4.188, 12.869], [3.687, 2.459, 18.257], [9.944, 2.963, 17.926], [9.857, 7.577, 12.058], [3.215, 8.919, 15.623], [9.682, 7.894, 14.445], [5.875, 0.536, 15.356], [3.154, 7.84, 18.013], [0.573, 3.53, 17.282], [5.068, 10.12, 12.373], [7.039, 2.331, 18.178], [8.827, 7.591, 15.424], [7.242, 3.184, 15.723]]}, "structure_after_r2SCAN": {"cell_angstrom": [10.5, 10.5, 29.0], "elements": "O O O O O Si O Si O O O O Si O Si O Si O Si O O O O Si O Si Si Si O Si O O O Si O Si Si O Si Si O O Si O O Si O Si O O O O O O O Si Si O O O O Si O O O O O O Si O O Si O Hf O O O O Hf Hf O O Hf O O Hf O O Hf O Hf O O O O O Hf O Hf O O O O O O O Hf O O O Hf Hf Hf O O Hf O Hf Hf O O O Hf Hf Hf O O O O O O Hf Hf Hf O O Hf O O O O O O Hf O B Sr O O O O O Sr Sr O B O B O O B Sr", "tags": "000101110101011001100000000101101110000000101101110011000101111110111101122221211211221121212222121122221221211221121212221111222112111211111212111111111111111111", "positions_angstrom": [[1.98, 3.914, 7.989], [7.871, 2.614, 8.107], [5.545, 5.747, 6.611], [5.275, 8.391, 10.582], [4.013, 0.08, 6.031], [2.343, 2.047, 11.53], [3.679, 5.444, 10.379], [0.85, 4.67, 11.726], [9.98, 6.447, 5.229], [7.414, 7.282, 17.283], [4.756, 4.007, 8.379], [8.886, 9.743, 11.815], [0.583, 4.335, 8.719], [7.404, 9.571, 9.588], [4.025, 9.007, 11.576], [0.914, 9.46, 8.969], [7.845, 2.907, 6.492], [1.219, 3.136, 11.905], [2.146, 10.354, 9.54], [8.814, 4.104, 5.971], [8.344, 1.584, 5.657], [6.611, 7.559, 8.288], [1.002, 4.284, 5.575], [5.262, 9.753, 6.647], [1.362, 9.98, 6.455], [8.335, 0.04, 6.179], [10.143, 5.045, 6.07], [6.789, 8.246, 15.86], [5.351, 8.254, 6.024], [5.76, 3.951, 12.308], [8.88, 9.692, 18.85], [2.798, 0.661, 8.283], [9.885, 4.898, 12.356], [8.113, 0.044, 10.676], [6.874, 0.506, 13.616], [9.176, 7.733, 5.868], [5.084, 4.227, 6.809], [10.095, 8.07, 7.164], [2.203, 3.553, 6.401], [0.196, 9.522, 7.52], [6.27, 3.27, 6.241], [4.989, 9.603, 8.234], [5.961, 0.983, 12.352], [9.394, 0.018, 7.434], [9.12, 1.043, 9.912], [4.356, 4.023, 9.921], [2.123, 1.965, 6.096], [3.561, 5.918, 11.937], [8.188, 8.191, 14.991], [5.77, 3.948, 10.704], [6.756, 10.362, 6.518], [8.835, 9.25, 5.25], [3.869, 7.451, 12.298], [2.82, 9.47, 12.878], [10.26, 2.956, 8.891], [2.582, 0.539, 6.683], [6.294, 7.138, 6.741], [2.994, 9.265, 10.327], [7.734, 7.048, 6.06], [4.591, 4.974, 12.812], [8.452, 3.541, 10.606], [8.381, 4.798, 11.63], [8.058, 6.204, 11.04], [1.992, 5.641, 12.37], [1.634, 0.952, 10.595], [10.331, 5.324, 7.672], [3.474, 2.806, 10.604], [0.766, 5.101, 10.137], [8.821, 2.529, 9.413], [5.863, 9.233, 14.8], [3.7, 4.014, 5.993], [6.034, 8.767, 9.233], [6.96, 1.142, 11.121], [1.923, 6.895, 21.42], [5.421, 0.212, 22.948], [0.173, 0.525, 21.122], [5.42, 3.019, 22.886], [1.902, 4.476, 19.186], [8.924, 1.645, 21.416], [5.407, 0.647, 17.593], [5.424, 2.463, 12.862], [1.921, 0.212, 22.943], [3.688, 3.285, 18.796], [1.759, 1.9, 18.953], [5.425, 8.272, 22.894], [5.424, 6.896, 21.425], [3.768, 9.865, 17.074], [1.554, 2.368, 16.004], [3.674, 9.561, 22.52], [8.913, 7.174, 19.274], [0.175, 9.563, 22.518], [8.993, 4.5, 18.872], [3.673, 0.526, 21.128], [8.924, 5.46, 22.946], [5.418, 5.458, 22.948], [7.177, 8.304, 20.943], [2.114, 0.647, 17.108], [0.173, 5.778, 21.126], [8.939, 0.72, 17.377], [5.44, 7.125, 19.14], [1.922, 5.459, 22.941], [3.673, 5.779, 21.126], [1.919, 3.019, 22.881], [7.172, 5.78, 21.133], [5.42, 1.921, 19.306], [3.666, 3.049, 20.931], [0.17, 4.308, 22.51], [5.433, 9.692, 19.081], [0.173, 8.299, 20.94], [0.61, 4.472, 16.895], [10.646, 3.29, 18.931], [3.669, 4.309, 22.512], [5.422, 1.645, 21.419], [9.0, 1.928, 19.302], [1.944, 7.203, 19.337], [7.174, 9.562, 22.524], [8.727, 0.884, 15.48], [1.922, 1.644, 21.412], [7.212, 8.546, 18.88], [1.926, 8.27, 22.889], [8.922, 3.021, 22.884], [0.168, 3.05, 20.927], [1.965, 5.89, 17.772], [5.373, 5.886, 17.503], [0.198, 8.654, 18.766], [2.086, -0.05, 14.865], [7.171, 3.053, 20.933], [7.173, 0.53, 21.134], [8.925, 8.271, 22.898], [9.061, 6.005, 15.416], [1.972, 9.711, 18.854], [7.171, 4.31, 22.517], [7.178, 3.345, 18.829], [3.66, 8.601, 18.79], [6.921, 9.572, 17.005], [8.928, 0.213, 22.945], [8.941, 5.959, 17.423], [7.099, 4.674, 17.138], [3.668, 4.736, 17.279], [5.632, 7.043, 15.783], [0.23, -0.33, 17.15], [3.682, 8.303, 20.938], [0.251, 7.109, 17.403], [8.924, 6.898, 21.426], [5.616, 0.996, 15.527], [2.548, 0.131, 13.583], [9.899, 9.984, 14.081], [5.434, 4.412, 19.039], [2.7, 1.376, 12.96], [7.279, 4.298, 12.813], [3.805, 1.89, 17.372], [9.974, 2.532, 17.08], [9.84, 7.622, 11.334], [3.586, 8.285, 14.972], [10.085, 7.541, 13.795], [6.119, 0.076, 14.702], [3.449, 7.221, 17.276], [0.593, 3.129, 16.471], [4.858, 10.392, 12.023], [7.144, 1.871, 17.459], [9.156, 7.172, 14.696], [7.349, 2.803, 15.129]]}, "run_times": ["melt and quench of 2 cells with the learned potential PET-MAD, 64 runs (162 atoms): 2,868 to 6,389 s each on 4 vCPUs (AMD EPYC).", "r²SCAN relaxation, 128 runs (162 atoms): 114 to 1,656 s each on 16 vCPUs (AMD EPYC, Intel Xeon).", "HSE06 single point, 4 runs (162 atoms): 556 to 766 s each on 16 vCPUs (AMD EPYC, Intel Xeon)."]}